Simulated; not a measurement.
{"formula": "RbNbO3", "space_group": "Amm2", "property": "effective masses", "method": {"name": "r²SCAN without spin–orbit coupling or phonons, as the bare bands' conductivity masses, averaged over each edge's carriers at 300 K", "program": "The DFT code and BoltzTraP2 26.3.1", "known_error": "In our tests against HSE06 with spin–orbit coupling, r²SCAN's mean masses were 8% off for the electrons of 12 semiconductors and 13% off for the holes of nine, which were mostly too light."}, "notes": ["A carrier's mass is the harmonic mean over directions.", "The distance to the next band is the least at one k-point, among the states within 0.1 eV of the edge.", "Coordinates of k are in the reciprocal axes of the conventional cell.", "The remaining notes are on the crystal's structure and ground state.", "The measured crystal that matches it was made under high pressure, and may be only metastable at normal pressure.", "A real form can lie above another if it is made at high pressure or temperature. DFT can also misrank two forms, as r²SCAN puts rutile above anatase, and hcp Co above bcc.", "The gap in r²SCAN is typically 20 to 30% too narrow, by our tests."], "caution": "The crystal's structure or ground state is in some doubt; see the notes after the results.", "values": {"electron_mass_mₑ": 0.7, "electron_masses_by_direction_mₑ": {"along a": 0.43, "along c": 0.89, "along b": 1.2}, "electron_density_of_states_mass_mₑ": 0.73, "effective_density_of_conduction_states_at_300_K_per_cm3": 1.6e+19, "conduction_bottom_at": "Γ", "distance_to_the_next_conduction_band_eV": 0.35, "hole_mass_mₑ": 2.1, "hole_masses_by_direction_mₑ": {"along a": 1.4, "along c": 2.6, "along b": 2.7}, "hole_density_of_states_mass_mₑ": 4.1, "effective_density_of_valence_states_at_300_K_per_cm3": 2.1e+20, "valence_top_at": "zone-boundary point k = (0.5, 0, 1)", "distance_to_the_next_valence_band_eV": 0.04}, "structure": {"cell": {"a": 3.981, "b": 5.865, "c": 5.907}, "sites": [["Rb", "2a", 0, 0, 0], ["Nb", "2b", 0.5, 0, 0.4781], ["O", "2a", 0, 0, 0.5239], ["O", "4e", 0.5, 0.2395, 0.2741]], "relaxed_in": "r²SCAN", "starting_structure": "a measured one from the Crystallography Open Database"}, "ground_state": {"method": "r²SCAN", "program": "dft", "energy_above_hull_meV_per_atom": 28, "magnetic_order": "none"}, "notes_on_the_results": {"notes": ["The remaining notes are on the crystal's structure and ground state.", "The crystal lies 28 meV per atom above another structure of this formula, a measured one (COD 1530739) in space group P-1."]}, "run_times": {"this_property": ["r²SCAN single point with band energies, 5 runs (5 atoms, 128 k-points): from 7 s (bands at 320 k-points) to 12 s (bands at 292 k-points) on 4 vCPUs (AMD EPYC), summing to 50 s.", "BoltzTraP2, band interpolation and Boltzmann transport (5 atoms, 5 bands, 630 irreducible k-points): 10 s on 4 vCPUs (Intel Xeon).", "Together these used 4.0 vCPU-minutes."]}}